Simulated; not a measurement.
{"formula": "CeHg3", "space_group": "P6_3/mmc", "property": "altermagnetism and spin splitting", "method": {"name": "r²SCAN", "program": "dft", "known_error": "Its classing of a given order agreed with a second analysis for all 137 antiferromagnets in our tests, so it is as sure as the calculated order and structure."}, "notes": ["These values belong to the calculated collinear order, which may well not be the real one, and another order would have others.", "In the calculated order, spins are opposed in half of the Ce–Ce pairs at 4.67 Å and in all at 5.01 Å. The real crystal's pattern can be another.", "The values leave out spin–orbit coupling.", "The remaining notes are on the crystal's structure and ground state.", "r²SCAN leaves the 4f electron of trivalent Ce at the Fermi level, which can make an insulator a metal. A partly filled 4f shell has several states in r²SCAN, and a calculation can end in one that is up to 0.1 eV per atom above the lowest.", "r²SCAN can give a metal moments that are too large, or that the real one lacks, and can choose the wrong order."], "caution": "The crystal's structure or ground state is in some doubt; see the notes after the results.", "structure": {"cell": {"a": 6.834, "c": 5.009}, "sites": [["Ce", "2c", "1/3", "2/3", 0.25], ["Hg", "6h", 0.8388, 0.6776, 0.25]], "relaxed_in": "r²SCAN", "starting_structure": "a calculated one from the Materials Project"}, "values": {"is_altermagnet": false, "largest_spin_moment_within_a_sphere_μB": 1.07}, "ground_state": {"method": "r²SCAN", "program": "dft", "energy_above_hull_meV_per_atom": 0, "magnetic_order": "antiferromagnetic", "kind_of_order_is_decided_in_this_method": false}, "notes_on_the_results": {"notes": ["It isn't an altermagnet, since a translation takes one spin's atoms to the other's, which makes the two spins' bands the same at every k-point. None of the orders that were searched is one.", "The remaining notes are on the crystal's structure and ground state.", "Learned potentials relaxed some other structures of this formula and put them higher, and DFT didn't calculate them, so one may still be lower.", "The magnetic order is undecided, since the states that were compared may fill their orbitals differently.", "Spin–orbit coupling takes the ground state's density of states at the Fermi level from 0.68 to 2.13 per eV per atom. So large a change may come from a sharp peak, and is then unreliable."]}}